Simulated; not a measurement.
{"formula": "TaFe2Pd8", "space_group": "C2/m", "property": "magnetic ground state among collinear orders", "method": {"name": "r²SCAN", "program": "dft", "known_error": "On metals of V to Ni other than oxides and halides in our tests, it told rightly whether a magnet has a net moment or is an antiferromagnet in 82 of 96, made strong magnets' net moments 14% too large on average, and gave moments to 13 of 22 that have no magnetic order. Its competing phases and elements may have used any of our builds. Put on one zero, their energies agreed within 0.13 meV per atom in nine of ten, but about one magnetic run in fifty ended in another state."}, "notes": ["The moments are spins alone, and a site's is that within a sphere whose radius is about 0.4 of its atom's shortest bond.", "A label such as Pd1 counts that element's sites, in the structure's order.", "The values with spin–orbit coupling rest on a further run, with no atom moved and the spins started along c. All the others leave it out.", "Moments that are too large can reverse the polarisation's sign, as they do in iron.", "r²SCAN puts the magnetic metals Cr, Fe and Co too low in energy beside many of their compounds, so one that has been made can seem unstable, most of all where that element is among its competing phases.", "In our tests r²SCAN made most magnetic metals' net moments too large, a few by over half. A weak moment can be several times too large, and even a large one may not be real."], "caution": "Some of these results are doubtful; see the notes after them.", "values": {"magnetic_order": "ferromagnetic", "kind_of_order_is_decided_in_this_method": true, "net_moment_μB_per_formula_unit": 7.58, "magnetisation_T": 0.55, "site_moments_μB": {"Ta": -0.15, "Fe": 3.46, "Pd1": 0.22, "Pd2": 0.17, "Pd3": 0.13, "Pd4": 0.09}, "spin_polarisation_at_fermi_level_percent": -13, "with_spin_orbit": {"sizes_of_spin_moments_μB": {"Ta": 0.15, "Fe": 3.45, "Pd": {"from": 0.08, "to": 0.22}}, "net_spin_moment_μB_per_formula_unit": 7.54}, "without_it_on_the_same_k_points": {"sizes_of_spin_moments_μB": {"Ta": 0.15, "Fe": 3.46, "Pd": {"from": 0.08, "to": 0.22}}, "net_spin_moment_μB_per_formula_unit": 7.54}, "list_of_orders": [{"order": "parallel spins", "energy_meV_per_magnetic_atom": 0}, {"order": "spins opposed in none of the Fe–Fe pairs at 2.98 Å, none at 4.65 Å and half at 5.80 Å", "energy_meV_per_magnetic_atom": 10.0}, {"order": "spins opposed in none of the Fe–Fe pairs at 2.98 Å, none at 4.65 Å and all at 5.80 Å", "energy_meV_per_magnetic_atom": 24}, {"order": "spins opposed in none of the Fe–Fe pairs at 2.98 Å, all at 4.65 Å and none at 5.80 Å", "energy_meV_per_magnetic_atom": 38}, {"order": "spins opposed in all of the Fe–Fe pairs at 2.98 Å, none at 4.65 Å and none at 5.80 Å", "energy_meV_per_magnetic_atom": 51}]}, "structure": {"cell": {"a": 13.829, "b": 3.947, "c": 6.235, "beta": 108.06}, "sites": [["Ta", "2a", 0, 0, 0], ["Fe", "4i", 0.2796, 0, 0.3519], ["Pd", "4i", 0.1034, 0, 0.4548], ["Pd", "4i", 0.1806, 0, 0.9189], ["Pd", "4i", 0.3581, 0, 0.8076], ["Pd", "4i", 0.4575, 0, 0.2694]], "relaxed_in": "r²SCAN", "starting_structure": "a calculated one from the Alexandria database"}, "ground_state": {"method": "r²SCAN", "program": "dft", "energy_above_hull_meV_per_atom": 38}, "notes_on_the_results": {"notes": ["By their coarse meshes of k-points, the list's energies can be several meV off.", "The polarisation is averaged over about 0.1 eV, and is negative since it favours the minority spin.", "This is the lowest state found from 14 collinear starts. The list's distances and energies, per Fe, are from rougher runs with fewer k-points, on the structure relaxed from parallel spins. With the two compared states relaxed and with the full k-points, the best other state of short period (spins opposed in none of the pairs at 2.98 Å, none at 4.65 Å and all at 5.80 Å) lies 26 meV per Fe higher. An order that turns over less often, as with two layers up and two down, or unevenly, as with one spin in four, lies closer to parallel spins, at +10.3 meV per Fe with the full k-points, but isn't counted as the best other state. The list leaves out further states, from +69 up."]}}